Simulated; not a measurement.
{"formula": "C10H8ClMnN3O2", "space_group": "P-1", "property": "altermagnetism and spin splitting", "method": {"name": "r²SCAN+rVV10", "program": "dft", "known_error": "Its classing of a given order agreed with a second analysis for all 137 antiferromagnets in our tests, so it is as sure as the calculated order and structure."}, "notes": ["These values belong to the calculated collinear order, which may well not be the real one, and another order would have others.", "The remaining notes are on the crystal's structure and ground state.", "Without a U, the gap in r²SCAN+rVV10 of a compound with moments on an open d shell can be several times too narrow.", "r²SCAN+rVV10 can choose the wrong magnetic order, or give one to a crystal that really has none."], "values": {"is_altermagnet": false, "largest_spin_moment_within_a_sphere_μB": 4.2}, "structure": {"cell": {"a": 7.767, "b": 8.437, "c": 9.013, "alpha": 91.5, "beta": 103.46, "gamma": 109.88}, "sites": [["Mn", "2i", 0.057, 0.1976, 0.118], ["C", "2i", 0.0596, 0.2264, 0.4605], ["C", "2i", 0.092, 0.7184, 0.6183], ["C", "2i", 0.1057, 0.2237, 0.6188], ["C", "2i", 0.22, 0.6639, 0.5637], ["C", "2i", 0.2297, 0.4774, 0.0249], ["C", "2i", 0.2566, 0.175, 0.6858], ["C", "2i", 0.2995, 0.1327, 0.4363], ["C", "2i", 0.3306, 0.6287, 0.6929], ["C", "2i", 0.3388, 0.6431, 0.9725], ["C", "2i", 0.357, 0.1303, 0.5935], ["O", "2i", 0.0826, 0.371, 0.9368], ["O", "2i", 0.297, 0.4525, 0.1599], ["N", "2i", 0.1231, 0.7163, 0.7708], ["N", "2i", 0.1541, 0.1791, 0.3701], ["N", "2i", 0.2686, 0.6623, 0.8139], ["H", "2i", 0.0276, 0.2614, 0.6892], ["H", "2i", 0.23, 0.6494, 0.447], ["H", "2i", 0.2928, 0.1694, 0.8086], ["H", "2i", 0.3369, 0.7484, 0.0446], ["H", "2i", 0.37, 0.096, 0.3583], ["H", "2i", 0.4476, 0.5836, 0.7098], ["H", "2i", 0.4767, 0.0929, 0.6423], ["H", "2i", 0.4859, 0.6533, 0.9893], ["Cl", "2i", 0.2379, 0.0241, 0.055]], "relaxed_in": "r²SCAN+rVV10", "starting_structure": "a measured one from the Crystallography Open Database"}, "ground_state": {"method": "r²SCAN+rVV10", "program": "dft", "energy_above_hull_meV_per_atom": 226, "magnetic_order": "antiferromagnetic"}, "notes_on_the_results": {"notes": ["In the calculated order, spins are opposed in all of the Mn–Mn pairs at 3.63 Å. The real crystal's pattern can be another.", "It isn't an altermagnet, since an inversion takes one spin's atoms to the other's, which makes the two spins' bands the same at every k-point. None of the orders that were searched is one.", "The remaining notes are on the crystal's structure and ground state.", "Its volume ends 6% smaller than in the measured structure from which it began. The calculation leaves out thermal and zero-point expansion."]}}